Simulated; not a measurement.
{"formula": "KYbSiS4", "space_group": "P2_1", "property": "relaxed structure and ground state", "method": {"name": "B3LYP", "program": "dft", "in_general": "The crystal is relaxed with density functional theory in a plane-wave PAW code, using B3LYP, a hybrid functional that was fitted to molecules, with a fifth of exact exchange, with spin. DFT starts from a learned potential's guess (PET-MAD or PET-OMat) where that lies near the starting structure, and from the starting structure too where the guess goes far. A few collinear magnetic orders are tried wherever a moment survives, and the relaxation keeps the starting symmetry unless such an order lowers it. All this is at 0 K, for perfectly ordered crystals, without zero-point energy, spin–orbit coupling, a Hubbard U or long-range dispersion forces. Here r²SCAN relaxes each crystal first and searches its magnetic orders. B3LYP then relaxes it again on a coarser k-mesh, and its energy is corrected to the usual mesh by the change that r²SCAN shows between the two. In HSE06, where we tested it, that leaves an error of about 2 meV per atom in an insulator, and up to 20 in a metal. Where both functionals give a crystal no moments and a gap of over 0.15 eV, and r²SCAN shows that the coarser mesh displaces its structure, that is corrected in the same way."}, "notes": ["Yb's 4f electrons are in the valence. Functionals often place such levels poorly, and we haven't tested B3LYP on them."], "structure": {"cell": {"a": 6.499, "b": 6.72, "c": 8.733, "beta": 106.31}, "sites": [["K", "2a", 0.2238, 0, 0.432], ["Yb", "2a", 0.2679, 0.9703, 0.9495], ["Si", "2a", 0.2732, 0.5157, 0.1703], ["S", "2a", 0.0737, 0.5776, 0.9364], ["S", "2a", 0.0711, 0.5152, 0.322], ["S", "2a", 0.4881, 0.2424, 0.7846], ["S", "2a", 0.4648, 0.2529, 0.1901]], "relaxed_in": "B3LYP", "starting_structure": "a measured one from the Crystallography Open Database", "before_relaxation": {"space_group": "P2_1", "cell": {"a": 6.316, "b": 6.557, "c": 8.571, "beta": 108.09}, "sites": [["K", "2a", 0.2301, 0, 0.4358], ["Yb", "2a", 0.2693, 0.9786, 0.9505], ["Si", "2a", 0.2821, 0.5157, 0.174], ["S", "2a", 0.0746, 0.5715, 0.931], ["S", "2a", 0.0833, 0.5148, 0.3298], ["S", "2a", 0.4751, 0.2507, 0.7815], ["S", "2a", 0.4825, 0.2515, 0.2002]]}}, "values": {"volume_Å3_per_atom": 26.15, "density_g_per_cm3": 3.34, "formation_energy_eV_per_atom": -1.436, "band_gap_eV": 1.77, "least_direct_gap_eV": 1.8, "magnetic_order": "antiferromagnetic", "net_spin_moment_μB_per_formula_unit": 0.0, "largest_atomic_spin_moment_μB": 0.89}, "measured": ["Measured at 298 K: a = 6.316 Å, b = 6.557 Å, c = 8.571 Å and β = 108.09° (Zeitschrift für Kristallographie - New Crystal Structures 220, 293, 2005; COD 8102900). The relaxed volume is 8.5% larger. In the measured cell, the relaxed fractional coordinates put every atom within 0.12 Å of its measured place."], "notes_on_the_results": {"notes": ["Relaxed KYbSiS₄: space group P2_1, 14 atoms in the primitive cell, 26.15 Å³ per atom, 3.34 g/cm³", "Neighbours: K has 8 S at 3.26 to 3.74 Å [1 more S at 4.48 Å]. Yb has 7 S at 2.76 to 2.94 Å. Si has 4 S (1 at 2.11, 2 at 2.13 and 1 at 2.14 Å) [SiS₄ tetrahedron, angles 101 to 116°]. S1 has 1 Si at 2.13 Å, 2 Yb at 2.77 and 2.91 Å and 1 K at 3.30 Å. S2 has 1 Si at 2.11 Å, 1 Yb at 2.76 Å and 3 K (1 at 3.26, 1 at 3.46 and 1 at 3.65 Å). S3 and S4 have 1 Si at 2.13 to 2.14 Å, 2 Yb at 2.80 to 2.94 Å and 2 K at 3.41 to 3.74 Å. The shortest Yb–Si distance is 3.39 Å.", "DFT ends in this structure both from the starting structure and from a learned potential's guess.", "Formation energy: −1.436 eV per atom, from bcc K (space group Im-3m), fcc Yb (space group Fm-3m), Si (space group Fd-3m) and orthorhombic S₈ (space group Fddd).", "Magnetism: antiferromagnetic, with no net moment. Spins are opposed in half of the Yb–Yb pairs at 4.44 Å and in half at 5.09 Å. The spins form (011) layers 2.1 to 3.2 Å apart, two up and two down. The moments within atomic spheres, whose radii are about 0.4 of each atom's shortest bond and so grow with it, are Yb ±0.89 μB. r²SCAN searched the magnetic orders from 11 collinear starts, and its best with opposed spins was then relaxed in B3LYP, as were parallel spins. In B3LYP it lies 0.5 meV per Yb below them, which is too little to rank them. In r²SCAN itself, the best order with opposed spins lies 3.2 meV per Yb below parallel spins.", "r²SCAN had relaxed the crystal to 24.66 Å³ per atom.", "Band gap (B3LYP): 1.77 eV, indirect. The least direct gap is 1.80 eV. That is in the zone of the magnetic cell, which is twice as large as the crystal's primitive cell and folds its bands. On this structure r²SCAN's gap is 0.28 eV, and direct."]}, "run_times": {"this_calculation": ["r²SCAN single point, 9 runs (14 atoms): from 13 s (36 k-points, light settings) to 1.8 min (36 k-points, spin-polarised) on 4 vCPUs (AMD EPYC), summing to 7.9 min.", "r²SCAN single point, 20 runs (spin-polarised): from 17 s (14 atoms, 36 k-points, light settings) to 2.9 min (28 atoms, 64 k-points) on 16 vCPUs, summing to 21 min.", "r²SCAN relaxation, 3 runs (14 atoms, spin-polarised): from 53 s (30 k-points, 5 steps) to 8.3 min (120 k-points, 16 steps) on 16 vCPUs (AMD EPYC), summing to 10 min.", "B3LYP single point, 2 runs (28 atoms, spin-polarised): 17 min (12 k-points) and 31 min (15 k-points) on 32 vCPUs (AMD EPYC).", "B3LYP single point (14 atoms, 30 k-points, spin-polarised): 23 min on 16 vCPUs (Intel Xeon).", "B3LYP relaxation (28 atoms, 15 k-points, spin-polarised, 8 steps): 3.0 h on 32 vCPUs (Intel Xeon).", "B3LYP relaxation (14 atoms, 30 k-points, spin-polarised, 8 steps): 56 min on 16 vCPUs (AMD EPYC).", "r²SCAN single point with band energies, 2 runs (28 atoms, 64 k-points, spin-polarised): 3.5 min (bands at 54 k-points) and 5.2 min (bands at 115 k-points) on 16 vCPUs (AMD EPYC).", "B3LYP single point with band energies (28 atoms, 12 k-points, bands at 2 k-points, spin-polarised): 23 min on 32 vCPUs (AMD EPYC).", "Together these used 165 vCPU-hours."]}}